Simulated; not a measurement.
{"formula": "Ti3Co5B2", "space_group": "P4/mbm", "property": "magnetic ordering temperature, exchange couplings and magnons", "method": {"name": "r²SCAN linear response, with a classical Monte Carlo", "program": "The DFT code and UppASD 6.0.2"}, "notes": ["The spins are turned slightly, with all the electrons free to relax, and the energy is mapped on E = −Σ J e·e over pairs of unit vectors, so a positive J favours parallel spins.", "The model leaves out anisotropy, which can hold a collinear order against a small gain.", "The Curie–Weiss temperature is much rougher than an ordering temperature, and can have the wrong sign where couplings compete.", "A coupling's neighbours are the number of such pairs that an atom of its first site has, on average.", "An element's sites are numbered as they come in the structure.", "The remaining notes are on the crystal's structure and ground state.", "r²SCAN puts the magnetic metals Cr, Fe and Co too low in energy beside many of their compounds, so one that has been made can seem unstable, most of all where that element is among its competing phases.", "r²SCAN can give a metal moments that are too large, or that the real one lacks, and can choose the wrong order."], "caution": "Some of these results are doubtful; see the notes after them.", "values": {"neel_temperature_K": null, "mean_field_temperature_K": null, "curie_weiss_temperature_K": 156, "model_keeps_the_order": false, "magnon_bandwidth_meV": null, "mean_spins_with_what_they_induce_μB": {"Co1": 0.73, "Co2": 0.67}, "chief_couplings": [{"pair": "Co1–Co2", "distance_Å": 2.47, "neighbours": 2, "spins": "opposed", "J_meV": -11.4}, {"pair": "Co1–Co2", "distance_Å": 2.47, "neighbours": 2, "spins": "parallel", "J_meV": 10.4}, {"pair": "Co1–Co2", "distance_Å": 3.84, "neighbours": 4, "spins": "opposed", "J_meV": -4.0}, {"pair": "Co1–Co2", "distance_Å": 3.84, "neighbours": 4, "spins": "parallel", "J_meV": -2.9}, {"pair": "Co2–Co2", "distance_Å": 2.56, "neighbours": 0.5, "spins": "parallel", "J_meV": 23.8}, {"pair": "Co2–Co2", "distance_Å": 2.56, "neighbours": 0.5, "spins": "parallel", "J_meV": -2.4}, {"pair": "Co2–Co2", "distance_Å": 2.8, "neighbours": 1, "spins": "parallel", "J_meV": 16.9}, {"pair": "Co2–Co2", "distance_Å": 2.8, "neighbours": 1, "spins": "opposed", "J_meV": 2.2}, {"pair": "Co2–Co2", "distance_Å": 2.94, "neighbours": 2, "spins": "parallel", "J_meV": 22.5}, {"pair": "Co2–Co2", "distance_Å": 3.9, "neighbours": 1, "spins": "parallel", "J_meV": -9.5}, {"pair": "Co2–Co2", "distance_Å": 3.9, "neighbours": 1, "spins": "parallel", "J_meV": -4.7}, {"pair": "Co1–Co1", "distance_Å": 2.94, "neighbours": 1, "spins": "parallel", "J_meV": 39.0}, {"pair": "Co1–Co1", "distance_Å": 2.94, "neighbours": 1, "spins": "parallel", "J_meV": 21.0}, {"pair": "Co1–Co1", "distance_Å": 5.89, "neighbours": 1, "spins": "parallel", "J_meV": -7.9}, {"pair": "Co1–Co1", "distance_Å": 5.89, "neighbours": 1, "spins": "parallel", "J_meV": -2.3}]}, "structure": {"cell": {"a": 8.576, "c": 2.943}, "sites": [["Ti", "2a", 0, 0, 0], ["Ti", "4g", 0.1749, 0.6749, 0], ["Co", "2c", 0, 0.5, 0.5], ["Co", "8j", 0.0692, 0.2201, 0.5], ["B", "4g", 0.3784, 0.8784, 0]], "relaxed_in": "r²SCAN", "starting_structure": "a measured one from the Crystallography Open Database"}, "ground_state": {"method": "r²SCAN", "program": "dft", "energy_above_hull_meV_per_atom": 15, "magnetic_order": "antiferromagnetic"}, "notes_on_the_results": {"notes": ["In this calculation it is a metal.", "All of one atom's couplings add up to: Co1 +118, Co2 +88.0 meV. In such a sum each counts as positive where it favours this order. The model fades them out between 12 and 24 Å, and each sum is of the faded ones, though the chief couplings are given whole. Pairs that the crystal's symmetry relates have different couplings in this order, which no Heisenberg model on a rigid lattice would give. One cause may be that the order strains the cell, so that the pairs' lengths differ from those listed by up to 0.05 Å. The couplings are therefore averaged for all but the magnons, and then add up to: Co1 +71.9, Co2 +58.0 meV. In the model, parallel spins lie 9.8 meV per spin above this order, with the structure held.", "Cooled in UppASD, the model ends in a spiral or canted state, 2.4 meV per spin below this order. That gain is 7.3% of the cooled state's energy. In that state the Co2–Co2 pairs at 2.80 Å that are opposed in this order have a mean cosine of +0.02, and the Co1–Co2 pairs at 3.84 Å that are parallel in this order have a mean cosine of −0.68.", "In a classical Monte Carlo (UppASD) the cooled state orders at 115 K, against 262 K in mean field. Since that state isn't the collinear order that was calculated, neither of its temperatures is given as a value. Couplings from small turns may not hold so far from the calculated order, so they suggest only that turning some spins would lower it. Moments this small change their size as they turn, which the model leaves out, so the temperatures may be wrong by a factor of two or more.", "The response is on a k-mesh of 216 points, with a smearing of 0.1 eV.", "A metal's distant couplings converge slowly. In our test on 142 metals of up to 16 atoms, by the force theorem, a k-mesh 1.5 times as fine, with the couplings faded out by 36 Å, changed the mean-field temperature by a median 1%. It changed those stiffnesses and magnon speeds that we would give as values by a median 3%, and one in ten by over 14%, and it reversed the order's stability against small turns in 9 of the metals.", "The remaining notes are on the crystal's structure and ground state.", "In its magnetic order, a distortion strains the crystal by up to 1.0% and shifts atoms by up to 0.02 Å, which is averaged out in the structure that is given."]}, "run_times": {"this_property": ["r²SCAN single point (40 atoms, 40 k-points, spin-polarised, light settings): 28 s on 16 vCPUs (AMD EPYC).", "r²SCAN single point with exchange couplings (40 atoms, 216 k-points, spin-polarised): 30 min on 60 vCPUs (Intel Xeon).", "UppASD, classical Heisenberg Monte Carlo temperature scan with the model's ground state and spin waves (20 spins and 26,588 couplings per cell, supercells of some thousands of spins): 27 min on 4 vCPUs (AMD EPYC).", "Together these used 32 vCPU-hours."]}}